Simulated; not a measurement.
{"material": "amorphous SiO₂/largely crystalline HfO₂ with an oxide layer of 50% Ca and 50% Ga", "family": "dipole layers between amorphous silica and largely crystalline hafnia", "design": {"dopant": "Ca", "codopant": "Ga", "share": 50}, "added_cations_1e14_per_cm2": {"Ca": 3.63, "Ga": 3.63}, "method": "Learned potentials made this structure. NEP89 quenched the two films, and PET-MAD relaxed them, and then, with every mass set to 25 u, melted the middle of the stack at 5000 K, held it at 3200 K for 4.5 ps, cooled it to 1400 K in 9 ps and then to 100 K, and relaxed it. r²SCAN at 500 eV (PAW, Γ point, dipole correction) then relaxed it for up to 12 steps, towards 0.12 eV/Å. Atoms tagged 0 stayed where the potentials put them, and those tagged 2 moved as one body. The undoped stacks' and crystalline oxides' values were calculated beforehand in the DFT code, with the same PAW files. A threshold shift is the vacuum step of a blank, which is the same stack with a layer of HfO₂, less this stack's.", "check_against_measurements": "This method missed its check: for six elements, differences between mean shifts were 0.32 V off, where 0.25 was allowed and predicting no change gives 0.44. That supports a large change's direction, and not its size. The other quantities are unchecked. No measured shift was compared for Ca. No measured shift was compared for Ga.", "limits": "There is no silicon channel, gate metal or fixed charge, and the layer was put at the interface by hand. The potentials have no explicit long-range electrostatics. PET-MAD's energies favour large dipoles more than r²SCAN's do, so it probably exaggerates differences between layers. The slab's free faces can set its gap. The melt's height is fixed by an assumed volume for each oxide, which the added thickness mostly repeats.", "note": "This is one small glass. Its step scatters from glass to glass by 0.6 to 1.2 V, depending on the layer, so only the mean of many is a prediction. A state's shares are as the DFT code divides it among the atoms, and another division would give other shares.", "zero_of_the_shifts": "The blank only adds HfO₂ to HfO₂, which should shift nothing, yet its vacuum step lies 0.26 ± 0.05 V from that of the stack with no layer, for an unknown cause. So the zero of these shifts is unsure by about that much, and those from the blank were mostly more negative than the measured ones.", "threshold_shift_of_all_cells_V": {"mean": -0.454, "standard_error": 0.081, "cells": 127, "mean_from_the_stack_with_no_layer": -0.193}, "r2SCAN": {"vacuum_step_hafnia_less_silica_eV": -2.285, "slab_gap_eV": 3.941, "highest_filled_state_shares": {"Si": 0.01, "O": 0.95, "Hf": 0.02, "Ca": 0.01, "Ga": 0.0}, "lowest_empty_state_shares": {"Si": 0.0, "O": 0.42, "Hf": 0.56, "Ca": 0.01, "Ga": 0.02}, "threshold_shift_V": 0.777, "largest_force_left_eV_per_angstrom": 0.555, "dopants": {"Ca": {"effective_coordination_number": 4.66, "oxygen_bond_angstrom": 2.363, "share_of_its_oxygens_on_Si": 0.5, "share_of_its_oxygens_on_Hf": 0.62}, "Ga": {"effective_coordination_number": 4.3, "oxygen_bond_angstrom": 1.902, "share_of_its_oxygens_on_Si": 0.59, "share_of_its_oxygens_on_Hf": 0.47}}, "Si_O_Si_bridges": 41, "oxygens_on_one_Si": 14, "O_O_bonds": 0}, "structure_from_the_learned_potentials": {"cell_angstrom": [10.5, 10.5, 29.0], "elements": "Si O O O O O O Si O Si O O Si O Si Si O O O O O O O Si O Si Si Si O Si O O Si O Si O O O Si Si O O O O O O Si Si O O O O O O Si Si O O O O O Si Si O O O O Si O Si O Si O Hf Hf O Hf Hf Hf O O Hf Hf O O Hf Hf O Hf O O O O O O O Hf O Hf Hf O O O Hf O O O O O O Hf O O Hf O O O Hf O O O Hf O O O Hf O Hf O O O O O O O Hf Hf O Hf Hf O O O O O O Ca O O O Ca Ca Ga O O Ga O Ga O O Ga Ca", "tags": "000101010101000101100110101010011100000101101001111000110010110010111110122221212221221211212122211112212211221111111222222112211121212112212111111111111111111111", "positions_angstrom": [[4.192, 7.309, 6.468], [10.113, 2.678, 7.144], [5.676, 0.878, 5.346], [4.524, 4.479, 12.13], [7.445, 2.252, 6.851], [3.656, 7.696, 12.576], [2.158, 2.069, 6.622], [7.097, 8.132, 13.366], [2.629, 6.923, 6.24], [1.506, 2.468, 12.732], [1.363, 6.406, 8.569], [2.356, 5.438, 10.827], [7.486, 5.762, 8.802], [6.693, 7.176, 8.689], [5.198, 10.013, 6.165], [8.758, 0.262, 10.024], [8.448, 8.192, 6.601], [7.613, 5.201, 10.304], [2.956, 10.124, 11.593], [10.499, 6.681, 6.201], [5.989, 3.708, 5.478], [3.855, 3.348, 10.018], [2.47, 8.007, 10.236], [3.377, 1.341, 7.418], [8.856, 8.274, 13.743], [1.363, 6.176, 6.941], [9.308, 8.735, 15.381], [5.959, 2.256, 6.228], [6.445, 7.234, 14.476], [1.162, 3.162, 7.304], [6.44, 9.789, 7.186], [6.969, 4.501, 12.785], [1.537, 6.708, 10.127], [10.198, 10.426, 10.712], [8.837, 1.728, 7.449], [5.156, 6.067, 6.108], [8.263, 9.516, 9.004], [6.666, 4.734, 7.848], [5.213, 7.354, 9.306], [10.18, 4.996, 13.525], [4.788, 8.552, 5.562], [5.785, 2.005, 12.449], [4.804, 5.895, 9.932], [4.737, 2.256, 7.328], [7.73, 0.589, 11.275], [1.644, 3.34, 8.86], [6.424, 5.077, 6.254], [6.908, 0.766, 12.664], [6.641, 1.067, 17.483], [5.226, 3.78, 14.535], [0.331, 3.605, 12.934], [8.926, 6.031, 8.119], [8.643, 1.626, 9.056], [3.774, 10.405, 6.834], [5.569, 3.568, 12.967], [7.649, 5.65, 11.839], [4.245, 7.67, 8.066], [7.83, 5.786, 5.754], [4.978, 8.521, 10.426], [1.404, 4.589, 6.618], [9.185, 5.679, 12.394], [3.552, 8.653, 11.26], [8.938, 6.659, 6.608], [8.978, 0.225, 6.836], [0.716, 6.242, 13.64], [2.813, 1.052, 8.915], [0.122, 7.056, 10.803], [2.556, 2.414, 9.792], [1.772, 2.129, 11.178], [3.869, 4.828, 10.704], [7.206, 7.214, 11.981], [8.029, 9.513, 7.394], [7.649, 1.38, 13.974], [9.576, 1.491, 23.227], [4.328, 9.324, 22.126], [0.83, 7.885, 23.651], [6.077, 1.489, 23.228], [0.827, 3.326, 17.922], [9.576, 6.74, 23.226], [8.183, 2.639, 16.265], [2.578, 8.207, 21.834], [7.826, 9.327, 22.13], [2.578, 6.737, 23.223], [4.572, 6.533, 18.931], [0.824, 5.444, 23.593], [0.827, 4.073, 22.125], [9.453, 5.556, 19.492], [7.822, 5.447, 23.6], [2.676, 0.199, 19.493], [0.834, 9.874, 20.047], [7.828, 2.639, 23.653], [7.891, 9.412, 19.99], [6.078, 2.959, 21.838], [4.248, 4.225, 20.024], [7.829, 7.888, 23.654], [4.327, 7.885, 23.652], [7.826, 4.077, 22.128], [3.915, 2.35, 16.453], [8.065, 8.239, 18.179], [6.124, 0.038, 19.323], [7.711, 1.413, 19.698], [2.578, 2.957, 21.833], [4.325, 2.636, 23.652], [4.136, 2.925, 18.282], [7.822, 0.198, 23.602], [9.565, 0.238, 21.643], [8.908, 10.299, 15.526], [2.701, 4.449, 17.812], [0.83, 2.635, 23.651], [2.573, 0.233, 21.641], [2.726, 5.748, 19.387], [9.971, 7.275, 18.722], [4.281, 9.466, 19.948], [3.171, 3.778, 15.274], [1.21, 2.978, 15.993], [3.064, 5.747, 15.105], [9.937, 1.935, 18.494], [0.828, 9.323, 22.125], [9.576, 8.212, 21.838], [6.073, 0.236, 21.642], [0.824, 0.194, 23.595], [4.327, 4.074, 22.125], [2.574, 5.483, 21.64], [4.547, 1.33, 19.338], [7.853, 4.195, 20.009], [6.078, 6.737, 23.227], [6.071, 5.486, 21.64], [6.012, 5.329, 19.536], [6.214, 9.008, 17.986], [2.062, 7.271, 18.382], [4.328, 0.194, 23.598], [0.387, 8.554, 15.824], [6.078, 8.21, 21.838], [2.789, 2.899, 13.556], [9.565, 5.487, 21.641], [7.91, 2.813, 18.24], [9.505, 0.308, 19.574], [9.577, 2.961, 21.838], [2.578, 1.488, 23.225], [2.53, 7.41, 14.152], [4.327, 5.443, 23.596], [9.47, 4.36, 17.911], [7.554, 6.522, 19.06], [0.847, 4.636, 19.801], [6.055, 3.905, 18.065], [9.618, 9.621, 18.004], [9.728, 2.348, 14.727], [2.178, 2.082, 18.842], [6.556, 9.674, 13.091], [1.012, 8.786, 13.055], [4.045, 8.245, 17.458], [7.127, 5.19, 15.198], [7.473, 0.972, 15.832], [9.293, 4.614, 14.764], [8.41, 7.739, 16.281], [1.125, 10.252, 11.882], [0.896, 1.068, 13.329], [10.28, 7.527, 12.52], [3.211, 8.744, 15.356], [2.167, 9.854, 17.736], [0.733, 8.486, 17.838], [1.892, 10.466, 15.515]]}, "structure_after_r2SCAN": {"cell_angstrom": [10.5, 10.5, 29.0], "elements": "Si O O O O O O Si O Si O O Si O Si Si O O O O O O O Si O Si Si Si O Si O O Si O Si O O O Si Si O O O O O O Si Si O O O O O O Si Si O O O O O Si Si O O O O Si O Si O Si O Hf Hf O Hf Hf Hf O O Hf Hf O O Hf Hf O Hf O O O O O O O Hf O Hf Hf O O O Hf O O O O O O Hf O O Hf O O O Hf O O O Hf O O O Hf O Hf O O O O O O O Hf Hf O Hf Hf O O O O O O Ca O O O Ca Ca Ga O O Ga O Ga O O Ga Ca", "tags": "000101010101000101100110101010011100000101101001111000110010110010111110122221212221221211212122211112212211221111111222222112211121212112212111111111111111111111", "positions_angstrom": [[4.192, 7.309, 6.468], [10.113, 2.678, 7.144], [5.676, 0.878, 5.346], [4.568, 4.39, 12.119], [7.445, 2.252, 6.851], [3.599, 7.628, 12.569], [2.158, 2.069, 6.622], [7.046, 8.018, 13.341], [2.629, 6.923, 6.24], [1.617, 2.404, 12.708], [1.363, 6.406, 8.569], [2.402, 5.406, 10.825], [7.486, 5.762, 8.802], [6.693, 7.176, 8.689], [5.198, 10.013, 6.165], [8.771, 0.26, 10.013], [8.448, 8.192, 6.601], [7.61, 5.126, 10.27], [2.965, 10.078, 11.619], [10.499, 6.681, 6.201], [5.989, 3.708, 5.478], [3.901, 3.351, 9.961], [2.43, 7.988, 10.252], [3.377, 1.341, 7.418], [8.823, 7.967, 13.652], [1.363, 6.176, 6.941], [9.31, 8.183, 15.282], [5.959, 2.256, 6.228], [6.364, 7.27, 14.545], [1.162, 3.162, 7.304], [6.44, 9.789, 7.186], [7.009, 4.353, 12.76], [1.555, 6.649, 10.12], [10.215, 10.435, 10.689], [8.837, 1.728, 7.449], [5.156, 6.067, 6.108], [8.263, 9.516, 9.004], [6.666, 4.734, 7.848], [5.213, 7.354, 9.306], [10.166, 4.831, 13.483], [4.788, 8.552, 5.562], [5.823, 1.903, 12.582], [4.837, 5.892, 9.949], [4.737, 2.256, 7.328], [7.76, 0.582, 11.287], [1.644, 3.34, 8.86], [6.424, 5.077, 6.254], [6.948, 0.655, 12.682], [6.389, 1.028, 17.316], [5.296, 3.813, 14.553], [0.401, 3.495, 12.876], [8.926, 6.031, 8.119], [8.643, 1.626, 9.056], [3.774, 10.405, 6.834], [5.6, 3.496, 12.988], [7.639, 5.511, 11.813], [4.245, 7.67, 8.066], [7.83, 5.786, 5.754], [4.963, 8.499, 10.439], [1.404, 4.589, 6.618], [9.176, 5.521, 12.349], [3.534, 8.602, 11.27], [8.938, 6.659, 6.608], [8.978, 0.225, 6.836], [0.674, 6.086, 13.62], [2.813, 1.052, 8.915], [0.103, 6.899, 10.742], [2.593, 2.427, 9.764], [1.868, 2.116, 11.159], [3.914, 4.805, 10.7], [7.1, 7.031, 12.013], [8.029, 9.513, 7.394], [7.746, 1.118, 14.034], [9.93, 1.201, 23.011], [4.682, 9.034, 21.91], [1.183, 7.595, 23.434], [6.43, 1.199, 23.011], [1.195, 3.046, 17.832], [9.93, 6.45, 23.01], [8.777, 1.857, 16.387], [2.932, 7.918, 21.617], [8.179, 9.037, 21.913], [2.931, 6.447, 23.007], [4.963, 6.259, 18.603], [1.177, 5.154, 23.376], [1.181, 3.784, 21.908], [9.811, 5.328, 19.285], [8.176, 5.157, 23.383], [3.0, -0.081, 19.286], [1.182, 9.574, 19.865], [8.182, 2.349, 23.437], [8.22, 9.129, 19.787], [6.431, 2.67, 21.622], [4.648, 3.924, 19.755], [8.182, 7.598, 23.437], [4.68, 7.595, 23.436], [8.179, 3.787, 21.911], [4.082, 2.008, 16.156], [8.389, 7.983, 17.99], [6.384, -0.233, 19.136], [8.034, 1.075, 19.374], [2.931, 2.667, 21.616], [4.678, 2.346, 23.435], [4.688, 2.496, 17.95], [8.176, -0.092, 23.386], [9.919, -0.052, 21.426], [8.519, 9.552, 15.653], [3.194, 4.139, 17.518], [1.183, 2.346, 23.435], [2.926, -0.057, 21.425], [3.139, 5.457, 19.084], [10.331, 7.01, 18.489], [4.611, 9.169, 19.723], [3.294, 3.79, 15.27], [1.427, 2.784, 15.885], [3.066, 5.737, 15.06], [10.394, 1.745, 18.634], [1.181, 9.034, 21.909], [9.929, 7.922, 21.622], [6.426, -0.053, 21.425], [1.177, -0.095, 23.378], [4.68, 3.785, 21.908], [2.927, 5.193, 21.424], [4.842, 1.092, 19.334], [8.197, 3.937, 19.823], [6.431, 6.447, 23.01], [6.425, 5.196, 21.424], [6.363, 5.078, 19.316], [6.57, 8.817, 17.74], [2.419, 6.954, 18.071], [4.681, -0.096, 23.381], [0.433, 8.084, 15.607], [6.432, 7.92, 21.622], [2.883, 2.838, 13.564], [9.918, 5.197, 21.424], [8.298, 2.592, 18.136], [9.876, -0.008, 19.374], [9.93, 2.671, 21.622], [2.931, 1.198, 23.008], [2.415, 7.424, 14.134], [4.68, 5.153, 23.38], [9.793, 4.083, 17.744], [7.921, 6.333, 19.017], [1.249, 4.416, 19.538], [6.499, 3.741, 17.761], [9.975, 9.342, 17.788], [9.838, 2.119, 14.54], [2.622, 1.788, 18.537], [6.56, 9.555, 13.005], [0.946, 8.658, 12.939], [4.372, 7.969, 17.068], [7.229, 5.28, 15.209], [7.532, 0.586, 15.851], [9.243, 4.33, 14.668], [8.596, 7.007, 16.181], [1.129, 10.165, 11.851], [1.015, 0.992, 13.286], [10.277, 7.34, 12.439], [3.272, 8.742, 15.21], [2.458, 9.613, 17.544], [1.076, 8.196, 17.52], [2.678, 10.874, 15.453]]}, "run_times": ["melt and quench of 2 cells with the learned potential PET-MAD, 64 runs (162 atoms): 1,924 to 5,153 s each on 4 vCPUs (AMD EPYC, Intel Xeon).", "r²SCAN relaxation, 127 runs (162 atoms): 104 to 951 s each on 16 vCPUs (AMD EPYC, Intel Xeon).", "HSE06 single point, 4 runs (162 atoms): 453 to 1,264 s each on 16 vCPUs (AMD EPYC, Intel Xeon)."]}